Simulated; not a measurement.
{"formula": "MnHfTaO6", "space_group": "P4_2nm", "property": "orbital make-up of the electronic states", "method": {"name": "r²SCAN+U (U = 1.7 eV on Mn), with Löwdin's projections of the states", "program": "our DFT code", "known_error": "In our tests on eleven compounds of Cr to Ni, VASP's U, which acts on other orbitals than our DFT code's, gave the d states 1 to 9 points more of the valence edge, in one made the lowest empty state another band's, and moved the d states' centre up by up to 0.4 eV and the anion's p down by up to 0.6 in the five where those were compared, while another choice of orbitals often changes a share by 10 to 60% of itself."}, "notes": ["Our DFT code projects the states on free atoms' orbitals, made orthogonal by Löwdin's method, and our own script averages over energy, so counts and shares are approximate.", "A shell's centre is the mean energy of the middle 80% of its filled states, over all its element's atoms, and its marks are the means around their 10% and 90% points. Its count includes its share of the bonds, so a formally empty shell has one too.", "What a shell has below the lowest energy that is counted, as in the 2s bands of N, O and F, is left out, so its count can be short.", "Energies are from the valence-band top, and states are counted down to −12 eV. A shell may have gaps between its marks, so its centre is a mean and needn't be a level. Weight in a distant band can pull a mark far out, and the centre too.", "The U lowers the filled states of the shell that it acts on and raises the empty ones, so these figures depend on its size.", "The shares of the highest filled and the lowest empty state are means over any states that are degenerate with them. Those within 0.3 eV can differ, since a flatter band nearby can outweigh that state.", "The rest of the states lies in shells that aren't named, such as most elements' outer s, or in no orbital, as between the atoms. Most metals' empty p shells aren't projected on, so their neighbours' counts and shares take in part of that weight.", "These states are calculated without spin–orbit coupling, which would split Hf 5d and Ta 5d.", "The remaining notes are on the crystal's structure and ground state.", "In our tests on oxides, the gap in r²SCAN with a U missed measured ones by 0.5 eV on average, and was about as often too wide as too narrow.", "r²SCAN+U can choose the wrong magnetic order, or give one to a crystal that really has none."], "caution": "The crystal's structure or ground state is in some doubt; see the notes after the results.", "structure": {"cell": {"a": 4.782, "c": 9.186}, "sites": [["Mn", "2a", 0, 0, 0], ["Hf", "2a", 0, 0, 0.3327], ["Ta", "2a", 0, 0, 0.6655], ["O", "4c", 0.1899, 0.1899, 0.5096], ["O", "4c", 0.1883, 0.1883, 0.8368], ["O", "4c", 0.1994, 0.1994, 0.1625]], "relaxed_in": "r²SCAN+U (U = 1.7 eV on Mn)", "starting_structure": "a calculated one from the Alexandria database"}, "values": {"filled_shells": {"Mn 3d": {"electrons_per_atom": 4.9, "centre_eV": -3.81, "lower_mark_eV": -5.9, "upper_mark_eV": -0.9}, "Hf 5d": {"electrons_per_atom": 1.6, "centre_eV": -4.36, "lower_mark_eV": -6.0, "upper_mark_eV": -2.2}, "Ta 5d": {"electrons_per_atom": 2.3, "centre_eV": -4.76, "lower_mark_eV": -6.1, "upper_mark_eV": -2.6}, "O 2p": {"electrons_per_atom": 5.0, "centre_eV": -3.48, "lower_mark_eV": -5.7, "upper_mark_eV": -1.6}}, "shares_within_0.3_eV_of_the_valence_band_top_percent": {"O 2p": 44, "Mn 3d": 43, "Ta 5d": 4, "Hf 5d": 3, "the rest": 6}, "shares_within_0.3_eV_of_the_conduction_band_bottom_percent": {"Mn 3d": 53, "O 2p": 36, "Ta 5d": 3, "Hf 5d": 2, "the rest": 6}, "shares_of_the_highest_filled_state_percent": {"O 2p": 47, "Mn 3d": 42, "Hf 5d": 3, "Ta 5d": 2, "the rest": 5}, "shares_of_the_lowest_empty_state_percent": {"Mn 3d": 54, "O 2p": 33, "Ta 5d": 4, "Hf 5d": 3, "the rest": 7}}, "ground_state": {"method": "r²SCAN+U", "program": "our DFT code", "energy_above_hull_meV_per_atom": 39, "magnetic_order": "antiferromagnetic"}, "notes_on_the_results": {"notes": ["The remaining notes are on the crystal's structure and ground state.", "The electrons with a U may settle in several states, and this is the lowest that a search found in this cell."]}, "run_times": {"this_property": ["Our DFT code, r²SCAN+U single point with density of states (36 atoms, 54 k-points, 432-point k-mesh for the density of states, spin-polarised): 4.3 min on 16 vCPUs (AMD EPYC)."]}}